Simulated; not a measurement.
{"formula": "Ti3Fe4As4", "space_group": "Pm", "property": "altermagnetism and spin splitting", "method": {"name": "r²SCAN", "program": "dft", "known_error": "Its classing of a given order agreed with a second analysis for all 137 antiferromagnets in our tests, so it is as sure as the calculated order and structure."}, "notes": ["These values belong to the calculated collinear order, which may well not be the real one, and another order would have others.", "In the calculated order, spins are parallel out to 3.56 Å, and opposed in all of the Fe1–Fe2 pairs at 4.21 Å and in none of the Fe3–Fe4 pairs at 4.30 Å. An element's sites are numbered as they come in the structure. The real crystal's pattern can be another.", "The remaining notes are on the crystal's structure and ground state.", "r²SCAN puts the magnetic metals Cr, Fe and Co too low in energy beside many of their compounds, so one that has been made can seem unstable, most of all where that element is among its competing phases.", "r²SCAN can give a metal moments that are too large, or that the real one lacks, and can choose the wrong order."], "values": {"is_altermagnet": false, "largest_spin_moment_within_a_sphere_μB": 2.57}, "structure": {"cell": {"a": 6.307, "b": 3.565, "c": 7.43, "beta": 90.82}, "sites": [["Ti", "1a", 0, 0, 0], ["Ti", "1a", 0.4948, 0, 0.15], ["Ti", "1b", 0.6003, 0.5, 0.4958], ["Fe", "1a", 0.4388, 0, 0.7641], ["Fe", "1a", 0.9213, 0, 0.3789], ["Fe", "1b", 0.1846, 0.5, 0.2674], ["Fe", "1b", 0.675, 0.5, 0.872], ["As", "1a", 0.2969, 0, 0.4665], ["As", "1a", 0.8283, 0, 0.6883], ["As", "1b", 0.2873, 0.5, 0.9448], ["As", "1b", 0.7934, 0.5, 0.1843]], "relaxed_in": "r²SCAN", "starting_structure": "a calculated one from the Open Quantum Materials Database"}, "ground_state": {"method": "r²SCAN", "program": "dft", "energy_above_hull_meV_per_atom": 38, "magnetic_order": "antiferromagnetic"}, "notes_on_the_results": {"notes": ["It isn't an altermagnet, since a translation takes one spin's atoms to the other's, which makes the two spins' bands the same at every k-point. None of the orders that were searched is one."]}}